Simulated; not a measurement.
{"formula": "Cr5Sb4", "space_group": "I4/m", "property": "plasma frequency and Fermi velocity", "method": {"name": "r²SCAN", "program": "The DFT code and BoltzTraP2 26.3.1", "known_error": "In our tests on 28 metals, its plasma frequencies missed the measured ones by 13% in the median and were mostly too high, most of all in the magnets Fe and FeSn, at 1.7 and 2.6 times the measured."}, "notes": ["BoltzTraP2 interpolated the bands from 587 irreducible k-points. The sums over the Fermi surface are at 300 K, without spin–orbit coupling. The plasma frequency is Drude's, unscreened. All electrons are taken to have one mean free path λ, which isn't calculated. Correlations that make electrons heavier are left out.", "These are the figures of the magnetic order that is given, and can change much with that order.", "The remaining notes are on the crystal's structure and ground state.", "r²SCAN puts the magnetic metals Cr, Fe and Co too low in energy beside many of their compounds, so one that has been made can seem unstable, most of all where that element is among its competing phases.", "r²SCAN can give a metal moments that are too large, or that the real one lacks, and can choose the wrong order.", "r²SCAN's large moments on Cr made several metals' volumes over 5% too large in our tests."], "caution": "Some of these results are doubtful; see the notes after them.", "values": {"plasma_frequency_eV": 2.5, "rms_fermi_velocity_1e5_m_per_s": 3.21, "resistivity_times_mean_free_path_1e-16_ohm_m2": 28.1, "lowest_plasma_frequency_eV": 1.02, "highest_plasma_frequency_eV": 4.08, "resistivity_times_mean_free_path_along_best_axis_1e-16_ohm_m2": 11.0, "resistivity_times_mean_free_path_along_worst_axis_1e-16_ohm_m2": 127}, "structure": {"cell": {"a": 9.907, "c": 3.821}, "sites": [["Cr", "2a", 0, 0, 0], ["Cr", "8h", 0.3175, 0.3916, 0], ["Sb", "8h", 0.0651, 0.278, 0]], "relaxed_in": "r²SCAN", "starting_structure": "a guess, made by putting other elements into another crystal's structure, and relaxing or resizing it with learned potentials"}, "ground_state": {"method": "r²SCAN", "program": "dft", "energy_above_hull_meV_per_atom": 124, "magnetic_order": "antiferromagnetic"}, "notes_on_the_results": {"notes": ["The plasma frequency is 1.02 eV in the ab plane and 4.08 along c, with a root mean square of 2.50. On their own k-mesh, these sums have 0.48 states per eV and atom at the Fermi level.", "The resistivity times λ is 127 × 10⁻¹⁶ Ω m² in the ab plane and 11.0 along c, with a harmonic mean of 28.1.", "Its free electrons move almost only along one direction. Such a metal often opens a gap by a Peierls distortion, which needs a larger cell or less symmetry than the relaxation allows."]}, "run_times": {"this_property": ["r²SCAN single point with band energies, 8 runs (18 atoms, 324 k-points, spin-polarised): from 54 s (bands at 36 k-points) to 3.5 min (bands at 320 k-points) on 16 vCPUs (Intel Xeon), summing to 18 min.", "BoltzTraP2, band interpolation and Boltzmann transport, 4 runs (18 atoms, 22 bands): from 4 s (36 irreducible k-points) to 9 s (587 irreducible k-points) on 4 vCPUs (AMD EPYC), summing to 25 s.", "Together these used 4.8 vCPU-hours."]}}